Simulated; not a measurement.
{"formula": "CaCuZn2", "space_group": "R3m", "property": "electric field gradients and quadrupole couplings", "method": {"name": "r²SCAN", "program": "dft", "known_error": "In our tests on 74 crystals, 83 quadrupole couplings of various elements lay typically 10% from the measured ones, and within 25% four times in five, though small ones can be far off."}, "notes": ["The gradients are for atoms at rest. Vzz is the tensor's principal value of largest size. A coupling is the size of eQVzz/h, for the isotope's tabulated quadrupole moment Q (Stone, IAEA, INDC(NDS)-0833, 2021). A site's number counts its element's sites in the structure's order."], "caution": "Some of these results are doubtful; see the notes after them.", "structure": {"cell": {"a": 4.243, "c": 15.136}, "sites": [["Ca", "3a", 0, 0, 0], ["Cu", "3a", 0, 0, 0.1919], ["Zn", "3a", 0, 0, 0.5136], ["Zn", "3a", 0, 0, 0.8056]], "relaxed_in": "r²SCAN", "starting_structure": "a calculated one from the Alexandria database"}, "values": {"sites": {"Ca": {"Vzz_1e21_V_per_m2": -2.42, "asymmetry": 0.0, "isotope": "43Ca", "quadrupole_coupling_size_MHz": 2.39, "highest_NQR_line_MHz": 0.511}, "Cu": {"Vzz_1e21_V_per_m2": 6.07, "asymmetry": 0.0, "Vzz_axis": "along c", "isotope": "63Cu", "quadrupole_coupling_size_MHz": 32.3, "highest_NQR_line_MHz": 16.2}, "Zn1": {"Vzz_1e21_V_per_m2": 7.59, "asymmetry": 0.0, "isotope": "67Zn", "quadrupole_coupling_size_MHz": 22.4, "highest_NQR_line_MHz": 6.72}, "Zn2": {"Vzz_1e21_V_per_m2": 7.03, "asymmetry": 0.0, "isotope": "67Zn", "quadrupole_coupling_size_MHz": 20.7, "highest_NQR_line_MHz": 6.22}}}, "ground_state": {"method": "r²SCAN", "program": "dft", "energy_above_hull_meV_per_atom": 40, "magnetic_order": "none"}, "notes_on_the_results": {"notes": ["By Löwdin's projections, Cu's d orbitals hold 9.81 electrons, and dxy + dx²−y² − (dxz + dyz)/2 − dz² is −0.02, with z along the axis of Vzz. These counts move charge from anions to cations, so they compare only between sites with like neighbours, and to about 0.03 electron. A positive imbalance makes Vzz more positive, but uneven p orbitals, which aren't counted, often outweigh it.", "At Ca, Zn1 and Zn2, a coarser mesh of k-points may change the gradient by up to a quarter, or by 0.04 × 10²¹ V/m² where it is small.", "The remaining notes are on the crystal's structure and ground state.", "Another structure of this formula, one from Alexandria in space group Cmcm, lies 16 meV per atom below the crystal."]}, "run_times": {"this_property": ["r²SCAN single point with electric field gradients, 2 runs (4 atoms): 29 s (5,600 k-points) and 62 s (16,000 k-points) on 16 vCPUs (Intel Xeon).", "r²SCAN single point (4 atoms, 3,125 k-points): 55 s on 4 vCPUs (Intel Xeon).", "Together these used 28 vCPU-minutes."]}}